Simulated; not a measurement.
{"formula": "Mn3Fe4V6O24", "space_group": "P-1", "property": "infrared spectrum", "method": {"name": "r²SCAN+U (U = 1.7 eV on Mn, 2.5 eV on Fe and 1 eV on V), from the harmonic vibrations at Γ and the Born charges, with those charges from Berry phases, and with the electronic permittivity in HSE06", "program": "dft", "known_error": "In our tests of r²SCAN on 200 measured infrared and Raman lines of 41 crystals, half of the frequencies were within 1.6% and nine in ten within 7%, soft ones worst, but no intensity was compared with a measurement; none of those tests was on a magnet."}, "notes": ["In our tests HSE06's electronic permittivity was 5% below the measured one in MnO, and 7 to 25% below PBEsol+U's in four oxides.", "By symmetry, the optical modes are 54Ag, seen in Raman spectra alone; and 54Au, seen in infrared spectra alone.", "Only a few kinds of bond are examined in naming a mode's motion, so it may also stretch others.", "The lines are at their harmonic, transverse frequencies. Stability away from Γ wasn't calculated. Intensities are areas, averaged over directions and for a mole of the formula as it's written. A relative one has the largest as 100, and is null where symmetry forbids the line. Only the main shares of the kinetic energy are given.", "The remaining notes are on the crystal's structure and ground state.", "In our tests on oxides, the gap in r²SCAN with a U missed measured ones by 0.5 eV on average, and was about as often too wide as too narrow.", "r²SCAN+U can choose the wrong magnetic order, or give one to a crystal that really has none."], "values": {"infrared_active_lines": 54, "strongest_line_cm-1": 680, "its_intensity_km_per_mol": 6889, "total_intensity_km_per_mol": 43766, "highest_polar_longitudinal_frequency_cm-1": 1011, "lines": [{"frequency_cm-1": 75, "symmetry": "Au", "relative_intensity": 2, "raman_active": false, "kinetic_energy": "Mn 88%"}, {"frequency_cm-1": 89, "symmetry": "Ag", "relative_intensity": null, "raman_active": true, "kinetic_energy": "O 45%, Mn 26%, V 21%"}, {"frequency_cm-1": 94, "symmetry": "Ag", "relative_intensity": null, "raman_active": true, "kinetic_energy": "O 35%, Fe 34%, V 19%"}, {"frequency_cm-1": 96, "symmetry": "Au", "relative_intensity": 0, "raman_active": false, "kinetic_energy": "O 36%, Fe 29%, V 17%"}, {"frequency_cm-1": 101, "symmetry": "Ag", "relative_intensity": null, "raman_active": true, "kinetic_energy": "O 34%, Mn 33%, V 27%"}, {"frequency_cm-1": 108, "symmetry": "Au", "relative_intensity": 0, "raman_active": false, "kinetic_energy": "O 72%"}, {"frequency_cm-1": 109, "symmetry": "Ag", "relative_intensity": null, "raman_active": true, "kinetic_energy": "O 46%, Fe 26%, V 17%"}, {"frequency_cm-1": 112, "symmetry": "Au", "relative_intensity": 1, "raman_active": false, "kinetic_energy": "Mn 42%, O 36%"}, {"frequency_cm-1": 119, "symmetry": "Ag", "relative_intensity": null, "raman_active": true, "kinetic_energy": "O 54%, V 25%"}, {"frequency_cm-1": 122, "symmetry": "Au", "relative_intensity": 0, "raman_active": false, "kinetic_energy": "O 54%, V 21%"}, {"frequency_cm-1": 127, "symmetry": "Ag", "relative_intensity": null, "raman_active": true, "kinetic_energy": "O 61%, V 22%"}, {"frequency_cm-1": 134, "symmetry": "Ag", "relative_intensity": null, "raman_active": true, "kinetic_energy": "O 76%", "motion": "turns VO₄ groups"}, {"frequency_cm-1": 134, "symmetry": "Au", "relative_intensity": 0, "raman_active": false, "kinetic_energy": "O 42%, Fe 23%, Mn 20%"}, {"frequency_cm-1": 145, "symmetry": "Ag", "relative_intensity": null, "raman_active": true, "kinetic_energy": "O 47%, V 23%, Mn 22%"}, {"frequency_cm-1": 146, "symmetry": "Au", "relative_intensity": 0, "raman_active": false, "kinetic_energy": "O 35%, Mn 33%, V 20%"}, {"frequency_cm-1": 150, "symmetry": "Au", "relative_intensity": 0, "raman_active": false, "kinetic_energy": "Mn 47%, O 33%, V 16%"}, {"frequency_cm-1": 153, "symmetry": "Au", "relative_intensity": 0, "raman_active": false, "kinetic_energy": "O 56%, V 20%"}, {"frequency_cm-1": 156, "symmetry": "Ag", "relative_intensity": null, "raman_active": true, "kinetic_energy": "O 53%, V 26%"}, {"frequency_cm-1": 162, "symmetry": "Au", "relative_intensity": 0, "raman_active": false, "kinetic_energy": "O 45%, Mn 29%, V 18%"}, {"frequency_cm-1": 163, "symmetry": "Au", "relative_intensity": 0, "raman_active": false, "kinetic_energy": "O 44%, V 23%, Fe 21%"}, {"frequency_cm-1": 163, "symmetry": "Ag", "relative_intensity": null, "raman_active": true, "kinetic_energy": "Fe 44%, O 29%, V 22%"}, {"frequency_cm-1": 170, "symmetry": "Ag", "relative_intensity": null, "raman_active": true, "kinetic_energy": "Fe 47%, O 28%"}, {"frequency_cm-1": 178, "symmetry": "Ag", "relative_intensity": null, "raman_active": true, "kinetic_energy": "O 57%, Mn 20%"}, {"frequency_cm-1": 182, "symmetry": "Au", "relative_intensity": 4, "raman_active": false, "kinetic_energy": "O 43%, Fe 28%, Mn 16%"}, {"frequency_cm-1": 189, "symmetry": "Ag", "relative_intensity": null, "raman_active": true, "kinetic_energy": "O 61%, V 27%", "motion": "shifts VO₄ groups"}, {"frequency_cm-1": 190, "symmetry": "Ag", "relative_intensity": null, "raman_active": true, "kinetic_energy": "O 45%, V 20%, Mn 20%"}, {"frequency_cm-1": 197, "symmetry": "Au", "relative_intensity": 4, "raman_active": false, "kinetic_energy": "O 50%, V 18%, Mn 18%"}, {"frequency_cm-1": 198, "symmetry": "Ag", "relative_intensity": null, "raman_active": true, "kinetic_energy": "O 45%, V 28%, Fe 24%"}, {"frequency_cm-1": 207, "symmetry": "Au", "relative_intensity": 13, "raman_active": false, "kinetic_energy": "O 48%, Mn 23%, Fe 17%"}, {"frequency_cm-1": 210, "symmetry": "Au", "relative_intensity": 9, "raman_active": false, "kinetic_energy": "O 54%, Fe 37%"}, {"frequency_cm-1": 210, "symmetry": "Ag", "relative_intensity": null, "raman_active": true, "kinetic_energy": "O 48%, Fe 36%"}, {"frequency_cm-1": 225, "symmetry": "Ag", "relative_intensity": null, "raman_active": true, "kinetic_energy": "O 63%, Fe 20%"}, {"frequency_cm-1": 226, "symmetry": "Au", "relative_intensity": 4, "raman_active": false, "kinetic_energy": "O 67%, Mn 17%"}, {"frequency_cm-1": 228, "symmetry": "Ag", "relative_intensity": null, "raman_active": true, "kinetic_energy": "O 65%"}, {"frequency_cm-1": 229, "symmetry": "Au", "relative_intensity": 2, "raman_active": false, "kinetic_energy": "O 71%, Fe 16%"}, {"frequency_cm-1": 236, "symmetry": "Au", "relative_intensity": 11, "raman_active": false, "kinetic_energy": "O 48%, Fe 25%, Mn 23%"}, {"frequency_cm-1": 236, "symmetry": "Ag", "relative_intensity": null, "raman_active": true, "kinetic_energy": "O 76%", "motion": "turns VO₄ groups"}, {"frequency_cm-1": 247, "symmetry": "Au", "relative_intensity": 8, "raman_active": false, "kinetic_energy": "O 71%, Fe 17%"}, {"frequency_cm-1": 250, "symmetry": "Ag", "relative_intensity": null, "raman_active": true, "kinetic_energy": "O 56%, Fe 26%"}, {"frequency_cm-1": 254, "symmetry": "Au", "relative_intensity": 7, "raman_active": false, "kinetic_energy": "O 49%, Fe 24%, Mn 17%"}, {"frequency_cm-1": 264, "symmetry": "Ag", "relative_intensity": null, "raman_active": true, "kinetic_energy": "O 66%, Fe 21%"}, {"frequency_cm-1": 265, "symmetry": "Au", "relative_intensity": 2, "raman_active": false, "kinetic_energy": "O 69%, V 16%"}, {"frequency_cm-1": 272, "symmetry": "Au", "relative_intensity": 5, "raman_active": false, "kinetic_energy": "O 66%, Fe 17%"}, {"frequency_cm-1": 275, "symmetry": "Ag", "relative_intensity": null, "raman_active": true, "kinetic_energy": "O 56%, V 26%"}, {"frequency_cm-1": 284, "symmetry": "Ag", "relative_intensity": null, "raman_active": true, "kinetic_energy": "O 61%, Fe 21%, V 15%"}, {"frequency_cm-1": 287, "symmetry": "Au", "relative_intensity": 20, "raman_active": false, "kinetic_energy": "O 54%, Fe 28%, V 15%"}, {"frequency_cm-1": 287, "symmetry": "Ag", "relative_intensity": null, "raman_active": true, "kinetic_energy": "O 72%", "motion": "bends VO₄ groups"}, {"frequency_cm-1": 289, "symmetry": "Au", "relative_intensity": 8, "raman_active": false, "kinetic_energy": "O 42%, Mn 23%, V 20%"}, {"frequency_cm-1": 295, "symmetry": "Au", "relative_intensity": 6, "raman_active": false, "kinetic_energy": "O 75%", "motion": "bends VO₄ groups"}, {"frequency_cm-1": 304, "symmetry": "Ag", "relative_intensity": null, "raman_active": true, "kinetic_energy": "O 61%, Fe 22%"}, {"frequency_cm-1": 305, "symmetry": "Au", "relative_intensity": 7, "raman_active": false, "kinetic_energy": "O 51%, V 26%"}, {"frequency_cm-1": 313, "symmetry": "Ag", "relative_intensity": null, "raman_active": true, "kinetic_energy": "O 52%, Fe 30%"}, {"frequency_cm-1": 320, "symmetry": "Au", "relative_intensity": 6, "raman_active": false, "kinetic_energy": "O 72%, V 15%", "motion": "bends VO₄ groups"}, {"frequency_cm-1": 320, "symmetry": "Ag", "relative_intensity": null, "raman_active": true, "kinetic_energy": "O 75%, V 19%", "motion": "bends VO₄ groups"}, {"frequency_cm-1": 323, "symmetry": "Au", "relative_intensity": 1, "raman_active": false, "kinetic_energy": "O 68%, V 16%"}, {"frequency_cm-1": 330, "symmetry": "Ag", "relative_intensity": null, "raman_active": true, "kinetic_energy": "O 71%, V 19%", "motion": "bends VO₄ groups"}, {"frequency_cm-1": 339, "symmetry": "Ag", "relative_intensity": null, "raman_active": true, "kinetic_energy": "O 78%"}, {"frequency_cm-1": 340, "symmetry": "Au", "relative_intensity": 0, "raman_active": false, "kinetic_energy": "O 79%", "motion": "bends VO₄ groups"}, {"frequency_cm-1": 347, "symmetry": "Au", "relative_intensity": 3, "raman_active": false, "kinetic_energy": "O 68%, Fe 16%"}, {"frequency_cm-1": 349, "symmetry": "Ag", "relative_intensity": null, "raman_active": true, "kinetic_energy": "O 62%, V 21%"}, {"frequency_cm-1": 349, "symmetry": "Au", "relative_intensity": 14, "raman_active": false, "kinetic_energy": "O 77%", "motion": "stretches Fe–O"}, {"frequency_cm-1": 357, "symmetry": "Au", "relative_intensity": 0, "raman_active": false, "kinetic_energy": "O 74%, V 15%", "motion": "bends VO₄ groups"}, {"frequency_cm-1": 366, "symmetry": "Ag", "relative_intensity": null, "raman_active": true, "kinetic_energy": "O 84%", "motion": "bends VO₄ groups"}, {"frequency_cm-1": 370, "symmetry": "Ag", "relative_intensity": null, "raman_active": true, "kinetic_energy": "O 82%", "motion": "bends VO₄ groups"}, {"frequency_cm-1": 372, "symmetry": "Au", "relative_intensity": 2, "raman_active": false, "kinetic_energy": "O 79%, V 15%", "motion": "bends VO₄ groups"}, {"frequency_cm-1": 380, "symmetry": "Ag", "relative_intensity": null, "raman_active": true, "kinetic_energy": "O 80%", "motion": "bends VO₄ groups"}, {"frequency_cm-1": 381, "symmetry": "Au", "relative_intensity": 4, "raman_active": false, "kinetic_energy": "O 66%, V 16%, Fe 15%", "motion": "bends VO₄ groups"}, {"frequency_cm-1": 386, "symmetry": "Au", "relative_intensity": 4, "raman_active": false, "kinetic_energy": "O 89%", "motion": "bends VO₄ groups"}, {"frequency_cm-1": 390, "symmetry": "Ag", "relative_intensity": null, "raman_active": true, "kinetic_energy": "O 88%", "motion": "bends VO₄ groups"}, {"frequency_cm-1": 394, "symmetry": "Ag", "relative_intensity": null, "raman_active": true, "kinetic_energy": "O 71%, V 18%", "motion": "bends VO₄ groups"}, {"frequency_cm-1": 402, "symmetry": "Au", "relative_intensity": 9, "raman_active": false, "kinetic_energy": "O 83%", "motion": "bends VO₄ groups"}, {"frequency_cm-1": 409, "symmetry": "Ag", "relative_intensity": null, "raman_active": true, "kinetic_energy": "O 92%", "motion": "bends VO₄ groups"}, {"frequency_cm-1": 418, "symmetry": "Au", "relative_intensity": 2, "raman_active": false, "kinetic_energy": "O 89%", "motion": "bends VO₄ groups"}, {"frequency_cm-1": 423, "symmetry": "Ag", "relative_intensity": null, "raman_active": true, "kinetic_energy": "O 75%", "motion": "bends VO₄ groups"}, {"frequency_cm-1": 426, "symmetry": "Ag", "relative_intensity": null, "raman_active": true, "kinetic_energy": "O 93%", "motion": "bends VO₄ groups"}, {"frequency_cm-1": 427, "symmetry": "Au", "relative_intensity": 4, "raman_active": false, "kinetic_energy": "O 82%", "motion": "bends VO₄ groups"}, {"frequency_cm-1": 429, "symmetry": "Ag", "relative_intensity": null, "raman_active": true, "kinetic_energy": "O 90%", "motion": "bends VO₄ groups"}, {"frequency_cm-1": 441, "symmetry": "Ag", "relative_intensity": null, "raman_active": true, "kinetic_energy": "O 76%, V 19%", "motion": "bends VO₄ groups"}, {"frequency_cm-1": 453, "symmetry": "Au", "relative_intensity": 1, "raman_active": false, "kinetic_energy": "O 90%", "motion": "bends VO₄ groups"}, {"frequency_cm-1": 453, "symmetry": "Ag", "relative_intensity": null, "raman_active": true, "kinetic_energy": "O 88%", "motion": "bends VO₄ groups"}, {"frequency_cm-1": 461, "symmetry": "Ag", "relative_intensity": null, "raman_active": true, "kinetic_energy": "O 88%", "motion": "bends VO₄ groups"}, {"frequency_cm-1": 464, "symmetry": "Au", "relative_intensity": 8, "raman_active": false, "kinetic_energy": "O 86%", "motion": "bends VO₄ groups"}, {"frequency_cm-1": 472, "symmetry": "Au", "relative_intensity": 9, "raman_active": false, "kinetic_energy": "O 80%", "motion": "bends VO₄ groups"}, {"frequency_cm-1": 488, "symmetry": "Au", "relative_intensity": 6, "raman_active": false, "kinetic_energy": "O 93%", "motion": "bends VO₄ groups"}, {"frequency_cm-1": 680, "symmetry": "Au", "relative_intensity": 100, "raman_active": false, "kinetic_energy": "O 60%, V 39%", "motion": "stretches V–O antisymmetrically"}, {"frequency_cm-1": 698, "symmetry": "Ag", "relative_intensity": null, "raman_active": true, "kinetic_energy": "O 62%, V 37%", "motion": "stretches V–O antisymmetrically"}, {"frequency_cm-1": 703, "symmetry": "Au", "relative_intensity": 68, "raman_active": false, "kinetic_energy": "O 64%, V 35%", "motion": "stretches V–O antisymmetrically"}, {"frequency_cm-1": 705, "symmetry": "Au", "relative_intensity": 68, "raman_active": false, "kinetic_energy": "O 65%, V 34%", "motion": "stretches V–O antisymmetrically"}, {"frequency_cm-1": 729, "symmetry": "Ag", "relative_intensity": null, "raman_active": true, "kinetic_energy": "O 65%, V 34%", "motion": "stretches V–O antisymmetrically"}, {"frequency_cm-1": 750, "symmetry": "Ag", "relative_intensity": null, "raman_active": true, "kinetic_energy": "O 70%, V 29%", "motion": "stretches V–O antisymmetrically"}, {"frequency_cm-1": 755, "symmetry": "Au", "relative_intensity": 23, "raman_active": false, "kinetic_energy": "O 72%, V 27%", "motion": "stretches V–O antisymmetrically"}, {"frequency_cm-1": 757, "symmetry": "Ag", "relative_intensity": null, "raman_active": true, "kinetic_energy": "O 73%, V 27%", "motion": "stretches V–O antisymmetrically"}, {"frequency_cm-1": 763, "symmetry": "Au", "relative_intensity": 44, "raman_active": false, "kinetic_energy": "O 74%, V 25%", "motion": "stretches V–O antisymmetrically"}, {"frequency_cm-1": 777, "symmetry": "Ag", "relative_intensity": null, "raman_active": true, "kinetic_energy": "O 71%, V 29%", "motion": "stretches V–O antisymmetrically"}, {"frequency_cm-1": 787, "symmetry": "Ag", "relative_intensity": null, "raman_active": true, "kinetic_energy": "O 72%, V 28%", "motion": "stretches V–O antisymmetrically"}, {"frequency_cm-1": 790, "symmetry": "Au", "relative_intensity": 9, "raman_active": false, "kinetic_energy": "O 70%, V 30%", "motion": "stretches V–O antisymmetrically"}, {"frequency_cm-1": 808, "symmetry": "Ag", "relative_intensity": null, "raman_active": true, "kinetic_energy": "O 76%, V 24%", "motion": "stretches V–O antisymmetrically"}, {"frequency_cm-1": 812, "symmetry": "Au", "relative_intensity": 19, "raman_active": false, "kinetic_energy": "O 83%, V 17%", "motion": "stretches V–O"}, {"frequency_cm-1": 826, "symmetry": "Au", "relative_intensity": 24, "raman_active": false, "kinetic_energy": "O 79%, V 21%", "motion": "stretches V–O"}, {"frequency_cm-1": 842, "symmetry": "Ag", "relative_intensity": null, "raman_active": true, "kinetic_energy": "O 89%", "motion": "stretches V–O"}, {"frequency_cm-1": 876, "symmetry": "Ag", "relative_intensity": null, "raman_active": true, "kinetic_energy": "O 86%", "motion": "stretches V–O"}, {"frequency_cm-1": 881, "symmetry": "Au", "relative_intensity": 11, "raman_active": false, "kinetic_energy": "O 84%, V 16%", "motion": "stretches V–O"}, {"frequency_cm-1": 915, "symmetry": "Au", "relative_intensity": 15, "raman_active": false, "kinetic_energy": "O 91%", "motion": "stretches V–O"}, {"frequency_cm-1": 916, "symmetry": "Ag", "relative_intensity": null, "raman_active": true, "kinetic_energy": "O 94%", "motion": "stretches V–O"}, {"frequency_cm-1": 931, "symmetry": "Au", "relative_intensity": 61, "raman_active": false, "kinetic_energy": "O 81%, V 18%", "motion": "stretches V–O"}, {"frequency_cm-1": 955, "symmetry": "Ag", "relative_intensity": null, "raman_active": true, "kinetic_energy": "O 78%, V 22%", "motion": "stretches V–O antisymmetrically"}, {"frequency_cm-1": 960, "symmetry": "Au", "relative_intensity": 1, "raman_active": false, "kinetic_energy": "O 77%, V 23%", "motion": "stretches V–O"}, {"frequency_cm-1": 963, "symmetry": "Ag", "relative_intensity": null, "raman_active": true, "kinetic_energy": "O 77%, V 23%", "motion": "stretches V–O antisymmetrically"}]}, "structure": {"cell": {"a": 6.695, "b": 8.166, "c": 9.799, "alpha": 105.54, "beta": 106.14, "gamma": 102.47}, "sites": [["Mn", "1a", 0, 0, 0], ["Mn", "2i", 0.2856, 0.8049, 0.2942], ["Fe", "2i", 0.0461, 0.7102, 0.519], ["Fe", "2i", 0.3793, 0.455, 0.1083], ["V", "2i", 0.1026, 0.592, 0.8332], ["V", "2i", 0.2206, 0.1558, 0.7708], ["V", "2i", 0.3966, 0.2337, 0.3694], ["O", "2i", 0.0119, 0.2116, 0.6606], ["O", "2i", 0.0699, 0.5509, 0.6428], ["O", "2i", 0.1303, 0.5319, 0.1523], ["O", "2i", 0.13, 0.8023, 0.9161], ["O", "2i", 0.1824, 0.9395, 0.6906], ["O", "2i", 0.2168, 0.2038, 0.9558], ["O", "2i", 0.2366, 0.2873, 0.4684], ["O", "2i", 0.2559, 0.0246, 0.2342], ["O", "2i", 0.3317, 0.5356, 0.9226], ["O", "2i", 0.3561, 0.7624, 0.5043], ["O", "2i", 0.441, 0.3761, 0.2754], ["O", "2i", 0.4687, 0.2703, 0.7716]], "relaxed_in": "r²SCAN+U (U = 1.7 eV on Mn, 2.5 eV on Fe and 1 eV on V)", "starting_structure": "a calculated one from the Materials Project"}, "ground_state": {"method": "r²SCAN+U", "program": "dft", "energy_above_hull_meV_per_atom": 0, "magnetic_order": "antiferromagnetic"}, "notes_on_the_results": {"notes": ["The Born charges, as means over directions and each element's atoms, are 2.58 for Mn, 4.58 for Fe, 4.32 for V and −2.17 for O. A line's dipole needn't follow from the mean Born charges, since their principal values run from −5.27 to −0.66 for O."]}, "run_times": {"this_property": ["r²SCAN+U finite-difference Γ-point phonons with their ground state (74 atoms, 36 k-points, spin-polarised): 4.9 h on 16 vCPUs (Intel Xeon).", "r²SCAN+U single point with Berry-phase polarisation, 112 runs (74 atoms, 60 k-points, spin-polarised): 2.0 to 16 min each on 16 vCPUs, summing to 14 h.", "HSE06 single point (74 atoms, 12 k-points, spin-polarised): 4.4 min on 16 vCPUs (Intel Xeon).", "HSE06 DFPT permittivity and Born charges with their ground state (74 atoms, 12 k-points, further k-points of its own for the field's response, spin-polarised): 54 min on 32 vCPUs (AMD EPYC).", "Together these used 336 vCPU-hours."]}}